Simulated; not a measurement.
{"formula": "PuSn2Sb", "space_group": "P4/mmm", "property": "Bader charges", "method": {"name": "r²SCAN+rVV10, with Bader's analysis of the density", "program": "our DFT code", "known_error": "In our tests on over 100 crystals, our DFT code's and VASP's mean charges of an element differed by 0.01 e in the median, and by about 0.3 e at most, in perchlorates, where our DFT code's match a calculation with all the electrons."}, "notes": ["A Bader charge is not an oxidation state: in a salt it's usually smaller, and in an alloy it also counts how the atoms share the space.", "Our own script averages the atoms' charges, and gives any maximum of the density on a bond between two like atoms of a non-metal or metalloid to those atoms.", "Electrons between the atoms, as in an electride, count as an atom's unless the density has a maximum there.", "The values leave out spin–orbit coupling.", "The remaining notes are on the crystal's structure and ground state.", "A partly filled 5f shell has several states in r²SCAN, and a calculation can end in one that is up to 0.1 eV per atom above the lowest, with another gap and another ranking of the magnetic orders. In our tests, r²SCAN's volumes for metals with moments on plutonium ran from 6% too small to 10% too large.", "The ground state's moments on plutonium are the spins alone, without the orbital moments that spin–orbit coupling brings. The real moments on plutonium, and their order, may be quite different, and in many such metals they vanish.", "DFT can miss strong correlation in the 5f bands of plutonium, so the real states at the Fermi level may be quite different.", "r²SCAN+rVV10 can give a metal moments that are too large, or that the real one lacks, and can choose the wrong order."], "caution": "The crystal's structure or ground state is in some doubt; see the notes after the results.", "structure": {"cell": {"a": 4.563, "c": 4.873}, "sites": [["Pu", "1a", 0, 0, 0], ["Sn", "2e", 0, 0.5, 0.5], ["Sb", "1c", 0.5, 0.5, 0]], "relaxed_in": "r²SCAN+rVV10", "starting_structure": "a calculated one from the Alexandria database"}, "values": {"mean_charges_e": {"Pu": 1.17, "Sn": -0.26, "Sb": -0.66}, "mean_basin_volumes_Å3": {"Pu": 22.0, "Sn": 25.6, "Sb": 28.1}}, "ground_state": {"method": "r²SCAN+rVV10", "program": "our DFT code", "energy_above_hull_meV_per_atom": 11, "magnetic_order": "antiferromagnetic"}, "notes_on_the_results": {"notes": ["The remaining notes are on the crystal's structure and ground state.", "In its magnetic order, a distortion strains the crystal by up to 0.9%, which is averaged out in the structure that is given.", "Spin–orbit coupling takes the ground state's density of states at the Fermi level from 0.68 to 0.88 per eV per atom. So large a change may come from a sharp peak, and is then unreliable."]}, "run_times": {"this_property": ["Our DFT code, r²SCAN+rVV10 single point with Bader charges (8 atoms, 448 k-points, spin-polarised): 99 s on 16 vCPUs (Intel Xeon)."]}}